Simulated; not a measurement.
{"series": "Selective deposition: a molecule's loss from a layer of SiMe₃(NMe₂) [(dimethylamino)trimethylsilane] on amorphous SiO₂ with 4.1 OH per nm², by each co-reactant", "what_changes": "the co-reactant", "about": "These values are gathered from the members' own records, and the series may have further members that aren't given here. A pair of members is compared in the methods that have both. The methods disagree on it if two put it in opposite orders, each by more than any stated margin, and it's otherwise too close to tell if one is within that margin. Signs are counted likewise. A percentage is null where the mean size is within the margin. Agreement between methods doesn't show that they're right.", "quantities": [{"quantity": "the energy of the fastest reaction's top, from the reactants, in eV", "methods_and_checks": ["Each member is the first loss from one small, full layer, of a molecule from its better-held half (or of the nearest pairs, for a disulfide). A molecule's going back as it came is left out of the losses by heat. Which sorts were searched depends on what lies near those molecules, such as a proton of the face's, so a difference between members may be their packings' doing. A lower path, or another reaction altogether, may exist. Plane-wave PAW DFT on slabs in the DFT code. Learned potentials proposed the structures, r²SCAN+rVV10 converged them, and any other method is a single point on those. Energies have no zero-point terms. The fastest of the searched reactions is taken for each member, by transition-state theory at 250 °C and 10 Pa, so its sort can change along the series. No rate can exceed the gas's collisions with a site. A star marks what is bound to the surface, and an amorphous face is one small patch, whose sites may not be typical. A product can fall back until its by-product leaves, or until a further step uses it up, which is assumed to take a second. An H atom that splits off an arriving molecule on a metal is assumed not to return. This method's transition states missed our check against measurements: r²SCAN+rVV10 put 18 of 19, mostly of small molecules on silicon and metals, lower against the gas than experiments do, and was off by 0.38 eV on average (76% of their mean size, or 3.7 decades in a rate at 250 °C), and rev-vdW-DF2 by 0.30 eV (59%). A second check judged r²SCAN+rVV10's mean errors by pass marks that we fixed beforehand. Its measurements are mostly of small molecules, and its desorptions mostly of weakly bound ones, near 200 K. The 55 free-energy barriers to desorption from metals were 22% off, mostly too high, which passes, but is no better than guessing one value for all (rev-vdW-DF2 was 30% off, mostly too low, and misses). Without Au and Ag r²SCAN+rVV10's error is 32%, which would miss. The 31 on bare oxides and graphite were 18% off, which passes (rev-vdW-DF2 was 29% off, and misses). The 20 prefactors of desorption were 1.5 decades off, mostly too high, which only just passes, but is no better than guessing one value for all. The 16 free-energy barriers to a first reaction on metals were 26% off, mostly too low, which misses (rev-vdW-DF2 was 26% off, mostly too low, and misses). The 14 free-energy barriers to a layer's decomposition on metals were 51% off, mostly too high, which misses, and is no better than guessing one value for all (rev-vdW-DF2 was 50% off, and misses). The worst was four times too high, in a perfect layer that left its fragments no free site, and 3 more layers gave no value. The 10 chances that a precursor reacts at a collision were 4.2 decades off, too high in 8, which misses, and is no better than guessing one value for all (rev-vdW-DF2 was 4.0 decades off, too high in 8, and misses). About half of those references are our estimates from the dose that saturates a face, whereas the calculation is for its best site. The 12 chances that H₂ or CH₄ reacts at a collision with a metal were 1.6 decades off, too high in 12, which passes (rev-vdW-DF2 was 1.0 decades off, too high in 10, and passes). The 43 full layers' densities were 27% off, which misses. On metals the outcome was right for 42 of 43 molecules that react on heating, and 18 of 27 that leave whole, which misses. Another 5 of its slowest cases hadn't ended. No rate was checked for a precursor of Mo, Ru or Hf, on a native oxide, or for any precursor on a layer. These are calculated steps on ideal slabs, and no forecast of whether or where a film grows, even where the methods agree. A rule that we built on such steps called 22 of 50 published cases of selective deposition rightly (44%), where always saying “no selectivity” gets 25."], "members": [{"member": "H₂ [hydrogen]", "note": "C₃H₉Si* + H₂ → C₃H₁₀Si + H*. The layer is crowded, in that its weakest molecule gains 0.4 eV less than a lone one in r²SCAN+rVV10. Any one molecule's loss can relieve that, so a fast loss may only thin the layer.", "rev-vdW-DF2": 2.38, "optB88-vdW": 2.44, "HSE06-D3(BJ)": 2.45, "ωB97M-V": 2.59}, {"member": "H₂O [water]", "note": "C₃H₉Si* + H₂O → C₃H₁₀OSi + H*. The layer is crowded, in that its weakest molecule gains 0.4 eV less than a lone one in r²SCAN+rVV10. Any one molecule's loss can relieve that, so a fast loss may only thin the layer.", "rev-vdW-DF2": 1.15, "HSE06-D3(BJ)": 1.27, "ωB97M-V": 1.22}, {"member": "NH₃ [ammonia]", "note": "C₃H₉Si* + NH₃ → C₃H₁₁NSi + H*. The layer is crowded, in that its weakest molecule gains 0.4 eV less than a lone one in r²SCAN+rVV10. Any one molecule's loss can relieve that, so a fast loss may only thin the layer.", "rev-vdW-DF2": 0.88, "optB88-vdW": 0.89, "HSE06-D3(BJ)": 0.94, "ωB97M-V": 0.94}]}, {"quantity": "the fastest reaction's barrier from the bound molecule, in eV", "methods_and_checks": ["Each member is the first loss from one small, full layer, of a molecule from its better-held half (or of the nearest pairs, for a disulfide). A molecule's going back as it came is left out of the losses by heat. Which sorts were searched depends on what lies near those molecules, such as a proton of the face's, so a difference between members may be their packings' doing. A lower path, or another reaction altogether, may exist. Plane-wave PAW DFT on slabs in the DFT code. Learned potentials proposed the structures, r²SCAN+rVV10 converged them, and any other method is a single point on those. Energies have no zero-point terms. The fastest of the searched reactions is taken for each member, by transition-state theory at 250 °C and 10 Pa, so its sort can change along the series. No rate can exceed the gas's collisions with a site. A star marks what is bound to the surface, and an amorphous face is one small patch, whose sites may not be typical. A product can fall back until its by-product leaves, or until a further step uses it up, which is assumed to take a second. An H atom that splits off an arriving molecule on a metal is assumed not to return. This method's transition states missed our check against measurements: r²SCAN+rVV10 put 18 of 19, mostly of small molecules on silicon and metals, lower against the gas than experiments do, and was off by 0.38 eV on average (76% of their mean size, or 3.7 decades in a rate at 250 °C), and rev-vdW-DF2 by 0.30 eV (59%). A second check judged r²SCAN+rVV10's mean errors by pass marks that we fixed beforehand. Its measurements are mostly of small molecules, and its desorptions mostly of weakly bound ones, near 200 K. The 55 free-energy barriers to desorption from metals were 22% off, mostly too high, which passes, but is no better than guessing one value for all (rev-vdW-DF2 was 30% off, mostly too low, and misses). Without Au and Ag r²SCAN+rVV10's error is 32%, which would miss. The 31 on bare oxides and graphite were 18% off, which passes (rev-vdW-DF2 was 29% off, and misses). The 20 prefactors of desorption were 1.5 decades off, mostly too high, which only just passes, but is no better than guessing one value for all. The 16 free-energy barriers to a first reaction on metals were 26% off, mostly too low, which misses (rev-vdW-DF2 was 26% off, mostly too low, and misses). The 14 free-energy barriers to a layer's decomposition on metals were 51% off, mostly too high, which misses, and is no better than guessing one value for all (rev-vdW-DF2 was 50% off, and misses). The worst was four times too high, in a perfect layer that left its fragments no free site, and 3 more layers gave no value. The 10 chances that a precursor reacts at a collision were 4.2 decades off, too high in 8, which misses, and is no better than guessing one value for all (rev-vdW-DF2 was 4.0 decades off, too high in 8, and misses). About half of those references are our estimates from the dose that saturates a face, whereas the calculation is for its best site. The 12 chances that H₂ or CH₄ reacts at a collision with a metal were 1.6 decades off, too high in 12, which passes (rev-vdW-DF2 was 1.0 decades off, too high in 10, and passes). The 43 full layers' densities were 27% off, which misses. On metals the outcome was right for 42 of 43 molecules that react on heating, and 18 of 27 that leave whole, which misses. Another 5 of its slowest cases hadn't ended. No rate was checked for a precursor of Mo, Ru or Hf, on a native oxide, or for any precursor on a layer. These are calculated steps on ideal slabs, and no forecast of whether or where a film grows, even where the methods agree. A rule that we built on such steps called 22 of 50 published cases of selective deposition rightly (44%), where always saying “no selectivity” gets 25."], "members": [{"member": "H₂ [hydrogen]", "note": "C₃H₉Si* + H₂ → C₃H₁₀Si + H*. The layer is crowded, in that its weakest molecule gains 0.4 eV less than a lone one in r²SCAN+rVV10. Any one molecule's loss can relieve that, so a fast loss may only thin the layer.", "r²SCAN+rVV10": 2.48, "rev-vdW-DF2": 2.41, "optB88-vdW": 2.49, "HSE06-D3(BJ)": 2.49, "ωB97M-V": 2.63}, {"member": "H₂O [water]", "note": "C₃H₉Si* + H₂O → C₃H₁₀OSi + H*. The layer is crowded, in that its weakest molecule gains 0.4 eV less than a lone one in r²SCAN+rVV10. Any one molecule's loss can relieve that, so a fast loss may only thin the layer.", "rev-vdW-DF2": 1.63, "HSE06-D3(BJ)": 1.77, "ωB97M-V": 1.76}, {"member": "NH₃ [ammonia]", "note": "C₃H₉Si* + NH₃ → C₃H₁₁NSi + H*. The layer is crowded, in that its weakest molecule gains 0.4 eV less than a lone one in r²SCAN+rVV10. Any one molecule's loss can relieve that, so a fast loss may only thin the layer.", "rev-vdW-DF2": 1.17, "optB88-vdW": 1.28, "HSE06-D3(BJ)": 1.27, "ωB97M-V": 1.3}]}, {"quantity": "the fastest reaction's effective free-energy barrier G at 250 °C and 10 Pa, in eV, such that its rate for a site is (kT/h) exp(−G/kT)", "methods_and_checks": ["Each member is the first loss from one small, full layer, of a molecule from its better-held half (or of the nearest pairs, for a disulfide). A molecule's going back as it came is left out of the losses by heat. Which sorts were searched depends on what lies near those molecules, such as a proton of the face's, so a difference between members may be their packings' doing. A lower path, or another reaction altogether, may exist. Plane-wave PAW DFT on slabs in the DFT code. Learned potentials proposed the structures, r²SCAN+rVV10 converged them, and any other method is a single point on those. Energies have no zero-point terms. The fastest of the searched reactions is taken for each member, by transition-state theory at 250 °C and 10 Pa, so its sort can change along the series. No rate can exceed the gas's collisions with a site. A star marks what is bound to the surface, and an amorphous face is one small patch, whose sites may not be typical. A product can fall back until its by-product leaves, or until a further step uses it up, which is assumed to take a second. An H atom that splits off an arriving molecule on a metal is assumed not to return. This method's transition states missed our check against measurements: r²SCAN+rVV10 put 18 of 19, mostly of small molecules on silicon and metals, lower against the gas than experiments do, and was off by 0.38 eV on average (76% of their mean size, or 3.7 decades in a rate at 250 °C), and rev-vdW-DF2 by 0.30 eV (59%). A second check judged r²SCAN+rVV10's mean errors by pass marks that we fixed beforehand. Its measurements are mostly of small molecules, and its desorptions mostly of weakly bound ones, near 200 K. The 55 free-energy barriers to desorption from metals were 22% off, mostly too high, which passes, but is no better than guessing one value for all (rev-vdW-DF2 was 30% off, mostly too low, and misses). Without Au and Ag r²SCAN+rVV10's error is 32%, which would miss. The 31 on bare oxides and graphite were 18% off, which passes (rev-vdW-DF2 was 29% off, and misses). The 20 prefactors of desorption were 1.5 decades off, mostly too high, which only just passes, but is no better than guessing one value for all. The 16 free-energy barriers to a first reaction on metals were 26% off, mostly too low, which misses (rev-vdW-DF2 was 26% off, mostly too low, and misses). The 14 free-energy barriers to a layer's decomposition on metals were 51% off, mostly too high, which misses, and is no better than guessing one value for all (rev-vdW-DF2 was 50% off, and misses). The worst was four times too high, in a perfect layer that left its fragments no free site, and 3 more layers gave no value. The 10 chances that a precursor reacts at a collision were 4.2 decades off, too high in 8, which misses, and is no better than guessing one value for all (rev-vdW-DF2 was 4.0 decades off, too high in 8, and misses). About half of those references are our estimates from the dose that saturates a face, whereas the calculation is for its best site. The 12 chances that H₂ or CH₄ reacts at a collision with a metal were 1.6 decades off, too high in 12, which passes (rev-vdW-DF2 was 1.0 decades off, too high in 10, and passes). The 43 full layers' densities were 27% off, which misses. On metals the outcome was right for 42 of 43 molecules that react on heating, and 18 of 27 that leave whole, which misses. Another 5 of its slowest cases hadn't ended. No rate was checked for a precursor of Mo, Ru or Hf, on a native oxide, or for any precursor on a layer. These are calculated steps on ideal slabs, and no forecast of whether or where a film grows, even where the methods agree. A rule that we built on such steps called 22 of 50 published cases of selective deposition rightly (44%), where always saying “no selectivity” gets 25."], "members": [{"member": "H₂ [hydrogen]", "note": "C₃H₉Si* + H₂ → C₃H₁₀Si + H*. In r²SCAN+rVV10 that rate is 10^-21.1 s⁻¹. The layer is crowded, in that its weakest molecule gains 0.4 eV less than a lone one in r²SCAN+rVV10. Any one molecule's loss can relieve that, so a fast loss may only thin the layer.", "rev-vdW-DF2": 3.47, "optB88-vdW": 3.53, "HSE06-D3(BJ)": 3.54, "ωB97M-V": 3.68}, {"member": "H₂O [water]", "note": "C₃H₉Si* + H₂O → C₃H₁₀OSi + H*. In r²SCAN+rVV10 that rate is 10^-10.7 s⁻¹. The layer is crowded, in that its weakest molecule gains 0.4 eV less than a lone one in r²SCAN+rVV10. Any one molecule's loss can relieve that, so a fast loss may only thin the layer.", "rev-vdW-DF2": 2.47, "optB88-vdW": 2.47, "HSE06-D3(BJ)": 2.6, "ωB97M-V": 2.55}, {"member": "NH₃ [ammonia]", "note": "C₃H₉Si* + NH₃ → C₃H₁₁NSi + H*. In r²SCAN+rVV10 that rate is 10^-9.3 s⁻¹. The layer is crowded, in that its weakest molecule gains 0.4 eV less than a lone one in r²SCAN+rVV10. Any one molecule's loss can relieve that, so a fast loss may only thin the layer.", "optB88-vdW": 2.33, "HSE06-D3(BJ)": 2.38, "ωB97M-V": 2.38}]}]}